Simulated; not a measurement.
{"reaction": "[La(H₂O)₉]³⁺ + C₅H₇O₂⁻ ⇌ [La(C₅H₇O₂)(H₂O)₇]²⁺ + 2 H₂O", "what": "Binding of C₅H₇O₂⁻, to give La(III) with 1 × acetylacetonate, at a net charge of +2", "ligand": {"name": "acetylacetonate", "as_a_neutral_molecule": "C₅H₈O₂", "SMILES_without_its_movable_protons,_and_with_its_donors_numbered": "CC(=[O:1])[CH-:3]C(C)=[O:2]"}, "about": "An equilibrium in water at 25 °C and infinite dilution, of the sort that decides what wet etches, cleans and polishes dissolve and keep in solution. A complex here has one central atom, and is given in its lowest form found, with whatever number of bound waters that has. Ions and ligands are crossed to fill series, so many of these species would really precipitate, polymerise or react further, or form too slowly to be seen, and none of that is considered.", "series": ["Binding of C₅H₇O₂⁻, to give M(III) with 1 × acetylacetonate, at a net charge of +2", "Binding of L, with a charge of −1, to give La(III) with 1 × L, at a net charge of +2", "Binding of C₅H₇O₂⁻, to give La(III) with n × acetylacetonate, at a net charge of +3 − n"], "method": {"solvent": "There are two models of the water, both inside a continuum. The fuller one gives each solute 12 explicit outer waters, beyond any that are bound to its centre. The other has no outer waters. The continuum has no hydrogen bonds, and hydrates small or highly charged ions too weakly, so without outer waters a reaction that neutralises charge is often too favourable by many powers of ten.", "structures": "The learned potential OrbMol-v2, with a cheap continuum and corrections from DFT, searched the number of bound waters, the donors, the protons' places, the shape and the conformation. The lowest forms were then relaxed in B3LYP-D4 by PySCF, in C-PCM water with SMD's radii, with def2-SVP on H to F, def2-TZVP on heavier atoms (less the main groups' f functions), and diffuse functions on N, chalcogens and halogens. They were ranked by their free energy in ωB97M-V, the main method, less 8 kJ/mol for each bound water, which is our estimate of its gain from outer waters. The lowest was given outer waters, as were any close second and any likely form with one or two more bound waters, which may last only among outer ones. The lowest of those was then taken, by that method and the potential's vibrations, or by DFT's own where those were in doubt. It's used in every method. The model with no outer waters uses the form from which that cluster was begun, which needn't be its own lowest. Except under its clusters, a species is described below as it is with no outer waters.", "outer_waters": "The learned potential searched about 250 arrangements of the outer waters on that form, and B3LYP-D4 relaxed the whole of the likeliest cluster in which the solute keeps its protons and ligands. Its vibrations are from one-sided differences of DFT's forces, less the potential's estimate of their anharmonic error. A solute X has the chemical potential of X(H₂O)₁₂, less that of (H₂O)₁₂ at a twelfth of the liquid's concentration. One minimum so stands for the liquid's many arrangements. Bound waters may come off as it relaxes, which leaves more than 12 outer ones, and those further ones are subtracted at water's own chemical potential. The solute's conformation isn't searched again among the waters, so it may keep an inner hydrogen bond that they would really open. A free ligand, or an ion with only water's ligands, usually has the mean of two or three independent searches. Any CCSD(T) value with outer waters is ωB97M-V's, plus what CCSD(T) changes in the reaction without them, in which each proton is for this counted as H₃O⁺ less H₂O. There is none if a species has another form among the waters.", "free_energies": "All methods share the terms for nuclear motion: a rigid rotor with B3LYP-D4's unscaled harmonic vibrations, from differences of its forces, with Grimme's free-rotor entropy for modes under about 100 cm⁻¹. Small imaginary wavenumbers, which waters' nearly free turns often give, count as real. The terms include the spin's multiplicity and the symmetry number, which for a complex and its clusters is that of its donors on the nearest ideal polyhedron, halved if it's chiral and its ligand isn't. A linear complex has the whole molecule's, if that is larger. Other forms, conformers and orbital degeneracy aren't counted. Solutes are at 1 mol/L, and water is the pure liquid.", "stand_ins": "So it searched again, with a closed-shell element standing in for the centre, for the forms and outer waters of [La(H₂O)₉]³⁺, and for the forms and outer waters of [La(C₅H₇O₂)(H₂O)₇]²⁺. DFT relaxed both results with the real element, and the second was taken if it was clearly lower or a new form.", "energies": "Final energies are single points by PySCF, in the def2-TZVPD basis with density fitting, in SMD's continuum of water at 25 °C, with SMD18's radii for Br and I and at least 2 Å for each metal. Elements past Kr have def2's scalar-relativistic core potentials, and there is no other relativity, no spin–orbit coupling and no counterpoise correction. The second continuum is C-PCM, with 1.2 times the van der Waals radii (1.32 Å for H, and at least 2.4 Å for metals) and no surface tensions. The values in a vacuum are on the same structures. There most ions with two or more negative charges don't bind their last electrons, which only the basis holds in.", "water": "With outer waters, a water molecule's chemical potential is the step from (H₂O)₁₂ to (H₂O)₁₃, by the means of about 16 searches of each. Without them, it's that of one molecule in the continuum, at 55.34 mol/L.", "properties": "Charges, spins and Wiberg's bond orders are of ωB97M-V's orbitals in SMD, in intrinsic atomic orbitals that are built on the free atoms' Hartree–Fock orbitals. The frontier levels are that calculation's too, where the lowest empty one is often a diffuse state, and the dipole is about the centre of mass.", "tests": "Of 464 species that were searched again with twice the starts, 13 came out over 14 kJ/mol lower with outer waters, which is 2.5 powers of ten in a constant, and 13 as much higher. The largest fall was 25 kJ/mol. Of 925 searches of outer waters on ions that had several, 1 ended over 25 kJ/mol above their middle one, or the lower of two. Such a stray is left out, but wouldn't be noticed in a complex with a ligand, which nearly always has only one. In 189 reactions with no outer waters, ωB97M-V/def2-QZVPPD was 2.9 kJ/mol from the main method on average (4.2% of their free energies' mean size). In 189 reactions with no outer waters, ωB97M-V by Psi4 was 0.9 kJ/mol from the main method on average (1.3% of their free energies' mean size).", "runs": "The runs below include those on rival forms, whose warnings needn't apply to the forms that are used."}, "results": [{"model": "with 12 outer waters", "equation": "[La(H₂O)₉]³⁺ + C₅H₇O₂⁻ ⇌ [La(C₅H₇O₂)(H₂O)₇]²⁺ + 2 H₂O", "known_error": "Against 553 binding constants that were measured, or follow from measured constants, ωB97M-V's values with 12 outer waters were 2.5 powers of ten off on average (50% of their mean size), with a mean error of +1.8. The other methods' average misses were: PBE0-D3(BJ) 3.3, r²SCAN-D4 2.9, CCSD(T) 2.5 (on 131). Between like-charged cases that differ only in the ion or the ligand, the 2741 changes were off by 67% of their measured mean size, and 92% of the 1754 of a power of ten or more had the right sign. Within one oxidation state, the 2708 changes were off by 67% of their measured mean size, and 92% of the 1736 of a power of ten or more had the right sign. The check of ωB97M-V, whose marks were 2 powers of ten, 50% and 85%, was missed. For the 172 with a ligand that we class, like this one, as binding by two donors, the mean error was +2.3, with a standard deviation of 1.8. For the 51 with this case's charges, the mean error was +0.3, with a standard deviation of 2.1. For the 10 with this ion, the mean error was +0.7, with a standard deviation of 3.6. For the 27 with this ligand, the mean error was +2.8, with a standard deviation of 1.5.", "scatter": "Independent searches of one solute's outer waters scatter by about 6 kJ/mol, which here is a standard deviation of about 1.4 in the value.", "log₁₀ K of binding": {"ωB97M-V": 7.8, "PBE0-D3(BJ)": 9.3, "r²SCAN-D4": 8.5}, "agreement": "The 3 methods agree in sign, and span 1.5, or 19% of ωB97M-V's value. They share the structures and the model of the water, whose errors aren't in that spread."}, {"model": "with no outer waters", "equation": "[La(H₂O)₉]³⁺ + C₅H₇O₂⁻ ⇌ [La(C₅H₇O₂)(H₂O)₇]²⁺ + 2 H₂O", "known_error": "Against 553 binding constants that were measured, or follow from measured constants, ωB97M-V's values with no outer waters were 9.3 powers of ten off on average (185% of their mean size), with a mean error of +9.3. The other methods' average misses were: PBE0-D3(BJ) 10.0, r²SCAN-D4 10.1, LC-ωPBE-D3(BJ) 10.4, CCSD(T) 9.1 (on 188). Between like-charged cases that differ only in the ion or the ligand, the 2741 changes were off by 121% of their measured mean size, and 93% of the 1754 of a power of ten or more had the right sign. Within one oxidation state, the 2708 changes were off by 120% of their measured mean size, and 93% of the 1736 of a power of ten or more had the right sign. The check of ωB97M-V, whose marks were 2 powers of ten, 50% and 85%, was missed. For the 172 with a ligand that we class, like this one, as binding by two donors, the mean error was +9.8, with a standard deviation of 4.6. For the 51 with this case's charges, the mean error was +10.5, with a standard deviation of 5.4. For the 10 with this ion, the mean error was +6.9, with a standard deviation of 5.5. For the 27 with this ligand, the mean error was +10.1, with a standard deviation of 3.0.", "log₁₀ K of binding": {"ωB97M-V": 11.9, "PBE0-D3(BJ)": 12.0, "r²SCAN-D4": 11.5, "LC-ωPBE-D3(BJ)": 12.2}, "agreement": "The 4 methods agree in sign, and span 0.7, or 6% of ωB97M-V's value. They share the structures and the model of the water, whose errors aren't in that spread.", "in_another_continuum": {"ωB97M-V in C-PCM": 19.7}}], "free_energy's_parts_kJ_per_mol": {"ωB97M-V energy in a vacuum": -1221.3, "ωB97M-V SMD solvation": 1155.5, "B3LYP-D4 nuclear motion, with spin and symmetry": -2.1, "total with no outer waters": -67.9, "ωB97M-V change to the model with outer waters": 23.4, "total with 12 outer waters": -44.5}, "species": [{"species": "[La(H₂O)₉]³⁺", "spin": "singlet", "coordination_number": 9, "shape": "tricapped trigonal prismatic", "bonds_to_the_centre": [{"donor": "H₂O", "B3LYP-D4_lengths_Å": [2.641, 2.646, 2.65, 2.651, 2.655, 2.655, 2.656, 2.662, 2.664], "ωB97M-V_bond_orders": [0.26, 0.25, 0.25, 0.25, 0.25, 0.25, 0.24, 0.24, 0.24]}], "ωB97M-V_charges_e": {"La": 1.75, "H₂O, on average": 0.14}, "most_positive_proton": {"on": "O", "ωB97M-V_charge_e": 0.426, "B3LYP-D4_bond_length_Å": 0.97}, "ωB97M-V_levels_eV": {"highest filled": -12.187, "lowest empty": 0.184}, "ωB97M-V_dipole_D": 1.79, "ωB97M-V_SMD_solvation_energy_kJ_per_mol": -1807.2, "B3LYP-D4_zero_point_energy_kJ_per_mol": 554.2, "symmetry_number": 6, "searched": {"relaxations by the learned potential": 528, "constitutions ranked by DFT": 21, "forms that DFT began to relax": 13}, "other_forms": [{"form": "[La(H₂O)₈]³⁺", "spin": "singlet", "shape": "square antiprismatic", "donors": {"H₂O": 8}, "free_energy_above_it_with_no_outer_waters_kJ_per_mol": {"ωB97M-V": 7.3, "PBE0-D3(BJ)": 3.0, "r²SCAN-D4": 10.3, "LC-ωPBE-D3(BJ)": 1.9}}, {"form": "[La(H₂O)₁₀]³⁺", "spin": "singlet", "shape": "bicapped square antiprismatic", "donors": {"H₂O": 10}, "free_energy_above_it_with_no_outer_waters_kJ_per_mol": {"ωB97M-V": 26.3, "PBE0-D3(BJ)": 30.6, "r²SCAN-D4": 25.0, "LC-ωPBE-D3(BJ)": 33.5}}], "forms_compared_with_outer_waters": {"about": "Each is from its own search, and as DFT left it. Their free energies are by ωB97M-V and the learned potential's vibrations, and are unsure by about 10 kJ/mol. ", "forms": [{"form": "[La(H₂O)₉]³⁺", "spin": "singlet", "shape": "capped square antiprismatic", "donors": {"H₂O": 9}, "free_energy_kJ_per_mol": 0}, {"form": "[La(H₂O)₈]³⁺", "spin": "singlet", "shape": "dodecahedral", "donors": {"H₂O": 8}, "free_energy_kJ_per_mol": 6}]}, "its_clusters_with_outer_waters": [{"hydrogen_bonds_given_to_the_outer_waters": 17, "hydrogen_bonds_taken_from_them": 7, "ωB97M-V_charge_on_them_e": 0.63, "B3LYP-D4_bonds_to_the_centre_Å": {"H₂O": [2.608, 2.65, 2.668, 2.682, 2.689, 2.706, 2.726, 2.734, 2.77]}, "ωB97M-V_chemical_potential_less_that_with_no_outer_waters_kJ_per_mol": 7.0}, {"hydrogen_bonds_given_to_the_outer_waters": 17, "hydrogen_bonds_taken_from_them": 4, "ωB97M-V_charge_on_them_e": 0.75, "B3LYP-D4_bonds_to_the_centre_Å": {"H₂O": [2.608, 2.616, 2.645, 2.663, 2.668, 2.675, 2.704, 2.715, 2.719]}, "ωB97M-V_chemical_potential_less_that_with_no_outer_waters_kJ_per_mol": -7.0}]}, {"species": "C₅H₇O₂⁻", "spin": "singlet", "ωB97M-V_most_negative_donor's_charge_e": -0.73, "ωB97M-V_levels_eV": {"highest filled": -7.917, "lowest empty": 1.159}, "ωB97M-V_dipole_D": 3.38, "ωB97M-V_SMD_solvation_energy_kJ_per_mol": -252.1, "B3LYP-D4_zero_point_energy_kJ_per_mol": 285.4, "symmetry_number": 1, "searched": {"relaxations by the learned potential": 176, "constitutions ranked by DFT": 1, "forms that DFT began to relax": 3}, "its_clusters_with_outer_waters": [{"hydrogen_bonds_given_to_the_outer_waters": 0, "hydrogen_bonds_taken_from_them": 6, "ωB97M-V_charge_on_them_e": -0.41, "ωB97M-V_chemical_potential_less_that_with_no_outer_waters_kJ_per_mol": -14.3}, {"hydrogen_bonds_given_to_the_outer_waters": 0, "hydrogen_bonds_taken_from_them": 5, "ωB97M-V_charge_on_them_e": -0.37, "ωB97M-V_chemical_potential_less_that_with_no_outer_waters_kJ_per_mol": -11.1}, {"hydrogen_bonds_given_to_the_outer_waters": 0, "hydrogen_bonds_taken_from_them": 5, "ωB97M-V_charge_on_them_e": -0.37, "ωB97M-V_chemical_potential_less_that_with_no_outer_waters_kJ_per_mol": -7.1}]}, {"species": "[La(C₅H₇O₂)(H₂O)₇]²⁺", "spin": "singlet", "coordination_number": 9, "shape": "tricapped trigonal prismatic", "bonds_to_the_centre": [{"donor": "carbonyl O of C₅H₇O₂", "B3LYP-D4_lengths_Å": [2.485, 2.524], "ωB97M-V_bond_orders": [0.36, 0.33]}, {"donor": "H₂O", "B3LYP-D4_lengths_Å": [2.662, 2.679, 2.681, 2.683, 2.684, 2.69, 2.696], "ωB97M-V_bond_orders": [0.23, 0.23, 0.24, 0.23, 0.23, 0.23, 0.22]}], "ωB97M-V_charges_e": {"La": 1.67, "C₅H₇O₂": -0.55, "H₂O, on average": 0.13}, "most_positive_proton": {"on": "O", "ωB97M-V_charge_e": 0.424, "B3LYP-D4_bond_length_Å": 0.97}, "ωB97M-V_levels_eV": {"highest filled": -8.742, "lowest empty": 0.285}, "ωB97M-V_dipole_D": 11.24, "ωB97M-V_SMD_solvation_energy_kJ_per_mol": -842.2, "B3LYP-D4_zero_point_energy_kJ_per_mol": 722.2, "symmetry_number": 0.5, "searched": {"relaxations by the learned potential": 880, "constitutions ranked by DFT": 112, "forms that DFT began to relax": 19}, "other_forms": [{"form": "[La(C₅H₇O₂)(H₂O)₆]²⁺", "spin": "singlet", "shape": "square antiprismatic", "donors": {"carbonyl O of C₅H₇O₂": 2, "H₂O": 6}, "free_energy_above_it_with_no_outer_waters_kJ_per_mol": {"ωB97M-V": 0.5, "PBE0-D3(BJ)": -4.0, "r²SCAN-D4": 2.7, "LC-ωPBE-D3(BJ)": -5.6}}, {"form": "[La(C₅H₇O₂)(H₂O)₅]²⁺", "spin": "singlet", "shape": "capped octahedral", "donors": {"carbonyl O of C₅H₇O₂": 2, "H₂O": 5}, "free_energy_above_it_with_no_outer_waters_kJ_per_mol": {"ωB97M-V": 9.4, "PBE0-D3(BJ)": 1.2, "r²SCAN-D4": 13.4, "LC-ωPBE-D3(BJ)": -0.8}}], "B3LYP-D4_harmonic_wavenumbers_cm⁻¹": "9 30 32 45 56 63 66 71 75 76 81 84 88 92 93 103 107 112 116 120 131 143 156 160 162 167 182 192 197 202 210 218 220 228 237 242 254 269 284 290 305 310 330 354 362 365 375 379 389 415 429 514 537 576 656 676 809 950 950 1023 1023 1034 1035 1217 1278 1352 1356 1384 1423 1423 1430 1446 1546 1556 1563 1566 1567 1569 1573 1577 1602 3030 3031 3105 3106 3151 3151 3213 3696 3741 3756 3756 3758 3763 3765 3819 3826 3834 3835 3838 3842 3845", "B3LYP-D4_atoms_Å": "La 0.000 0.000 0.000; C -4.632 -1.164 -0.846; C -3.223 -0.773 -1.220; O -2.486 -0.338 -0.275; C -2.812 -0.896 -2.565; C -1.576 -0.465 -3.094; C -1.344 -0.571 -4.582; O -0.624 0.029 -2.405; H -4.597 -1.933 -0.056; H -5.208 -1.544 -1.700; H -5.148 -0.288 -0.421; H -3.542 -1.291 -3.271; H -0.436 -1.168 -4.765; H -1.155 0.436 -4.990; H -2.191 -1.023 -5.114; O 1.153 2.110 -1.144; O 1.558 -1.555 1.547; O 2.134 -0.963 -1.313; O -0.495 -2.579 -0.549; O 1.296 1.387 1.892; O -1.357 2.223 0.629; O -1.372 -0.652 2.227; H 1.056 2.074 -2.109; H 2.108 2.189 -0.990; H 1.162 -1.725 2.415; H 1.735 -2.434 1.176; H 2.119 -0.731 -2.255; H 2.995 -0.651 -0.992; H 0.276 -3.050 -0.902; H -1.180 -2.678 -1.230; H 1.327 2.352 1.795; H 2.214 1.119 2.058; H -1.043 3.010 0.157; H -2.276 2.103 0.341; H -1.377 0.003 2.942; H -2.259 -0.607 1.827", "forms_compared_with_outer_waters": {"about": "Each is from its own search, and as DFT left it. Their free energies are by ωB97M-V and the learned potential's vibrations, and are unsure by about 10 kJ/mol. ", "forms": [{"form": "[La(C₅H₇O₂)(H₂O)₇]²⁺", "spin": "singlet", "shape": "capped square antiprismatic", "donors": {"carbonyl O of C₅H₇O₂": 2, "H₂O": 7}, "free_energy_kJ_per_mol": 0}, {"form": "[La(C₅H₇O₂)(H₂O)₆]²⁺", "spin": "singlet", "shape": "square antiprismatic", "donors": {"carbonyl O of C₅H₇O₂": 2, "H₂O": 6}, "free_energy_kJ_per_mol": 11}]}, "its_clusters_with_outer_waters": [{"hydrogen_bonds_given_to_the_outer_waters": 11, "hydrogen_bonds_taken_from_them": 7, "ωB97M-V_charge_on_them_e": 0.27, "B3LYP-D4_bonds_to_the_centre_Å": {"carbonyl O of C₅H₇O₂": [2.538, 2.558], "H₂O": [2.635, 2.647, 2.669, 2.692, 2.703, 2.747, 2.758]}, "ωB97M-V_chemical_potential_less_that_with_no_outer_waters_kJ_per_mol": -5.5}], "the_first_cluster's_B3LYP-D4_atoms_Å": "La 0.000 0.000 0.000; C -4.615 -1.413 -0.707; C -3.220 -1.017 -1.126; O -2.511 -0.420 -0.252; C -2.796 -1.306 -2.443; C -1.610 -0.846 -3.046; C -1.395 -1.083 -4.519; O -0.689 -0.203 -2.434; H -4.562 -2.009 0.218; H -5.145 -1.980 -1.483; H -5.189 -0.501 -0.473; H -3.499 -1.840 -3.082; H -0.416 -1.565 -4.672; H -1.360 -0.110 -5.036; H -2.184 -1.699 -4.969; O 1.496 2.070 -1.013; O 1.856 -1.494 1.276; O 2.030 -0.906 -1.634; O -0.553 -2.601 -0.236; O 1.149 1.416 1.902; O -1.359 2.265 -0.169; O -1.159 -0.475 2.383; H 1.328 2.064 -1.985; H 2.430 1.779 -0.907; H 1.540 -1.728 2.186; H 1.994 -2.336 0.794; H 1.750 -0.672 -2.533; H 2.817 -0.341 -1.439; H 0.256 -3.110 -0.466; H -1.190 -2.783 -0.945; H 0.722 2.235 2.234; H 1.645 1.054 2.668; H -0.875 3.069 0.114; H -2.215 2.237 0.321; H -1.459 0.369 2.811; H -1.966 -0.993 2.242; O 0.638 1.792 -3.601; H 1.134 1.601 -4.410; H 0.207 0.941 -3.321; O -0.735 5.670 -1.939; H -0.139 6.053 -2.600; H -1.074 4.831 -2.346; O 0.498 4.372 0.150; H 0.991 3.637 -0.286; H 0.116 4.915 -0.581; O 0.886 -1.707 3.804; H 0.083 -1.266 3.447; H 1.478 -0.973 4.072; O -3.661 1.654 1.179; H -3.387 0.783 0.811; H -3.221 1.709 2.054; O 2.726 0.404 3.975; H 3.457 0.216 3.341; H 3.085 1.020 4.631; O -0.126 3.769 2.704; H 0.056 4.150 1.810; H 0.345 4.325 3.342; O -2.004 1.890 3.413; H -1.369 2.619 3.213; H -2.234 1.978 4.350; O 2.007 -3.442 -0.699; H 2.549 -4.169 -1.037; H 2.194 -2.648 -1.253; O 4.216 -0.262 1.735; H 3.401 -0.798 1.541; H 4.937 -0.904 1.819; O 3.960 0.840 -0.762; H 4.791 1.069 -1.204; H 4.200 0.510 0.139; O -1.640 3.227 -2.799; H -1.629 2.817 -1.905; H -0.873 2.813 -3.249"}], "run_times": ["a search by a learned potential (OrbMol-v2, with a cheap continuum), with single points by B3LYP-D4 in C-PCM water in PySCF, 3 runs (3 to 31 atoms): 18 to 610 s each on 8 vCPUs (AMD EPYC).", "relaxation of the likeliest forms by B3LYP-D4 in C-PCM water, in PySCF, 6 runs (25 to 31 atoms): 251 to 1,680 s each on 8 vCPUs (AMD EPYC, Intel Xeon).", "a search by a learned potential (OrbMol-v2, with a cheap continuum), with single points and forces by B3LYP-D4 in C-PCM water in PySCF (31 atoms): 472 s on 8 vCPUs (AMD EPYC).", "a search by a learned potential (OrbMol-v2, with a cheap continuum and a closed-shell stand-in for the centre), with single points by B3LYP-D4 in C-PCM water in PySCF (28 atoms): 480 s on 8 vCPUs (AMD EPYC).", "a search by a learned potential (OrbMol-v2, with a cheap continuum and a closed-shell stand-in for the centre), with single points and forces by B3LYP-D4 in C-PCM water in PySCF (31 atoms): 455 s on 8 vCPUs (Intel Xeon).", "relaxation of the likeliest forms by B3LYP-D4 in C-PCM water, in PySCF, 2 runs (3 to 14 atoms): 17 to 129 s each on 4 vCPUs (AMD EPYC).", "vibrations by B3LYP-D4 in C-PCM water, in PySCF, 2 runs (3 to 14 atoms): 5 to 218 s each on 4 vCPUs (AMD EPYC).", "def2-TZVPD single points in PySCF, in four functionals in SMD water, and in ωB97M-V also in C-PCM and a vacuum, 8 runs (3 to 28 atoms): 11 to 1,342 s each on 4 vCPUs (AMD EPYC, Intel Xeon).", "def2-TZVPD single points in PySCF, with no result as it ran out of memory, 2 runs: 41 to 49 s each on 4 vCPUs (AMD EPYC, Intel Xeon).", "def2-TZVPD single points in PySCF, in four functionals in SMD water, and in ωB97M-V also in C-PCM and a vacuum, 6 runs (30 to 39 atoms): 718 to 1,855 s each on 8 vCPUs (AMD EPYC, Intel Xeon).", "vibrations by B3LYP-D4 in C-PCM water, in PySCF, 6 runs (25 to 33 atoms): 797 to 2,732 s each on 16 vCPUs (AMD EPYC, Intel Xeon).", "a search of outer waters by a learned potential (OrbMol-v2, with a cheap continuum), 9 runs (50 to 72 atoms): 668 to 1,619 s each on 32 vCPUs (AMD EPYC, Intel Xeon).", "relaxation with outer waters by B3LYP-D4 in C-PCM water, in PySCF, 11 runs (50 to 64 atoms): 524 to 1,263 s each on 16 vCPUs (AMD EPYC, Intel Xeon).", "a search of outer waters by a learned potential (OrbMol-v2, with a cheap continuum), with a closed-shell stand-in for the centre, 6 runs (61 to 72 atoms): 1,634 to 3,139 s each on 32 vCPUs (AMD EPYC).", "def2-TZVPD single points in PySCF, in three functionals in SMD water, 5 runs (61 to 69 atoms): 777 to 1,814 s each on 32 vCPUs (AMD EPYC, Intel Xeon).", "vibrations with outer waters by B3LYP-D4 in C-PCM water, in PySCF, 17 runs (50 to 72 atoms): 952 to 3,858 s each on 32 vCPUs (AMD EPYC, Intel Xeon).", "def2-TZVPD single points in PySCF, in three functionals in SMD water, 3 runs (50 atoms): 1,127 to 1,220 s each on 16 vCPUs (AMD EPYC).", "a search by a learned potential (OrbMol-v2, with a cheap continuum), with single points and forces by B3LYP-D4 in C-PCM water in PySCF, 2 runs (42 atoms): 1,471 to 1,521 s each on 16 vCPUs (AMD EPYC).", "relaxation of the likeliest forms by B3LYP-D4 in C-PCM water, in PySCF, 2 runs (39 atoms): 2,103 to 2,841 s each on 16 vCPUs (AMD EPYC).", "a search by a learned potential (OrbMol-v2, with a cheap continuum and a closed-shell stand-in for the centre), with single points and forces by B3LYP-D4 in C-PCM water in PySCF, 2 runs (39 atoms): 1,085 to 2,333 s each on 16 vCPUs (AMD EPYC).", "vibrations by B3LYP-D4 in C-PCM water, in PySCF (36 atoms): 1,839 s on 32 vCPUs (AMD EPYC).", "relaxation with outer waters by B3LYP-D4 in C-PCM water, in PySCF, 4 runs (69 to 72 atoms): 914 to 1,575 s each on 32 vCPUs (AMD EPYC, Intel Xeon).", "def2-TZVPD single points in PySCF, in three functionals in SMD water (72 atoms): 1,851 s on 60 vCPUs (AMD EPYC)."]}